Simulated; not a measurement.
{"formula": "Rb3H6TeO6Cl3", "space_group": "R-3c", "property": "band gap", "method": {"name": "HSE06, without phonons or spin–orbit coupling, but for the values that name the coupling", "program": "dft"}, "notes": ["The change that spin–orbit coupling makes to the gap is from HSE06 made self-consistent with it.", "Coordinates of k are in the reciprocal axes of the conventional cell."], "structure": {"cell": {"a": 14.614, "c": 10.533}, "sites": [["Rb", "18e", 0.4539, 0, 0.25], ["H", "36f", 0.0599, 0.1459, 0.3469], ["Te", "6b", 0, 0, 0], ["Cl", "18e", 0.2349, 0, 0.25], ["O", "36f", 0.022, 0.1197, 0.8995]], "relaxed_in": "r²SCAN", "starting_structure": "a calculated one from the Materials Project"}, "values": {"band_gap_eV": 5.25, "gap_type": "indirect", "valence_top_at": "zone-boundary point k = (0.5, 0.5, 0)", "conduction_bottom_at": "Γ", "least_direct_gap_eV": 5.29, "least_direct_gap_at": "Γ", "band_gap_with_spin_orbit_eV": 5.23, "gap_type_with_spin_orbit": "indirect, but nearly direct", "least_direct_gap_with_spin_orbit_eV": 5.26}, "ground_state": {"method": "r²SCAN", "program": "dft", "energy_above_hull_meV_per_atom": 0, "band_gap_eV": 4.33, "band_gap_with_spin_orbit_eV": 4.32, "magnetic_order": "none"}, "notes_on_the_results": {"on_the_method": {"known_error": "In our tests on crystals other than halides to which it gave 4 to 6 eV, HSE06 missed 14 measured band gaps by 0.4 eV on average, nearly always too narrow, and 28 edges of absorption by as much, either way."}}, "run_times": {"this_property": ["HSE06 single point (38 atoms, 2×2×2 k-mesh): 15 s on 16 vCPUs (AMD EPYC).", "HSE06 single point with band energies (38 atoms, 2×2×2 k-mesh, bands at 1 k-point): 23 s on 16 vCPUs (AMD EPYC).", "HSE06+SOC single point with band energies (38 atoms, 2×2×2 k-mesh, bands at 1 k-point): 90 s on 32 vCPUs (AMD EPYC).", "Together these used 58 vCPU-minutes."]}}